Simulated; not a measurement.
{"series": "Guests making the same hops into vacancies of amorphous Ta₅₀C₂₅N₂₅, in which only the guest changes", "guest": "Cu", "host": "amorphous Ta₅₀C₂₅N₂₅", "what": "One Cu atom on a site of Ta, hopping into a vacancy of that site's element beside it. A real glass needn't diffuse by vacancies, which can close up, above all when it's warm.", "method": "Plane-wave PAW DFT in our DFT code, in neutral cells at the host's own lattice, with a Gaussian smearing of 0.1 eV and no vibrational terms. r²SCAN relaxed the atoms to about 0.025 eV/Å, and ran climbing-image elastic bands to 0.06, at the one k-point (¼, ¼, ¼) and without the program's default test that a top has only one unstable direction. Its energies are single points with a search for lower electronic states, on a shifted 2×2×2 mesh, with a smooth cutoff centred on 510 eV, and are extrapolated to no smearing. PBEsol and RPBE have the same structures, scaled to the host's volume in that functional, with no relaxation or search of their own, so a very low barrier can come out negative. They start from r²SCAN's state, or for a foreign guest from V to Ni afresh, with a moment on it.", "search": "The learned potential PET-MAD-S 1.6 tried 24 random vacancies, each with up to three of its nearest like atoms. 22 stayed open at both ends of a hop with a barrier, and each took its easiest such hop. r²SCAN ran 12 of them for the host's own atom, and these are among those that it confirmed. So they aren't a fair sample of all its sites, and probably favour that atom over a guest. A guest starts from that atom's band. The potential also relaxed three bowed paths for it, and r²SCAN ran the lowest that went another way, if that was about as low. Other neighbours' hops, and the vacancy's way back round the guest, weren't tried.", "definitions": "The substitution energy is that of exchanging a host atom for the guest, with both elements as reservoirs. It and the binding count from any lower state to which the host relaxed once its atom was put back (host_settled_by_eV). A vacancy's formation energy is against its own element too. The binding is positive where the guest makes the vacancy cheaper to form. The barrier is the path's top over its start. The activation over the host's own atom is the guest's barrier, less that atom's on the same hop and less the binding. An element's reference is its crystal, relaxed in each functional: face-centred cubic Cu; body-centred cubic Ta. A rate is (kT/h) exp(−barrier/kT), with that prefactor assumed, for a guest that is already at the start. It ignores the hop back, and so is no rate of diffusion. Neighbours lie within 0.45 Å of the sum of the two covalent radii. Charges and volumes are Bader's, and are null where the program warned of unstable basins at or beside the guest, and for Be, whose charges proved erratic. Moments are Hirshfeld's, and in a host that is otherwise no magnet a small one on the cell alone may be an artefact. atoms_near lists those within 3.6 Å of the guest, by their x, y and z from it in Å. band is at the one k-point, and gives each image's distance of the guest from its start in Å, and its energy in eV. Of the other bands, an unfinished one was usually stopped as too high, so its top is no saddle, and one to no well ends under 0.05 eV below its top. band's_warnings are the program's own codes. estimated_change_at_a_relaxed_volume_eV comes from the pressures and the bulk modulus, and isn't included in any value.", "lab_check": "This sort of host hasn't been checked. In metallic glasses, changes between guests in the main method's mean activation over the host's own atom missed those in measured activation energies of diffusion by 105% of their size.", "known_errors": "Sites differ, and one guest's barriers in one host scatter by a median 60% of their mean. A missed path leaves a barrier too high. Twice as many bowed paths from another seed moved 48 barriers by a mean of 0.000 eV (0.0% of their mean size). Going from the one k-point to the mesh moved 1309 barriers of voids and vacancies by a mean of 0.05 eV (5% of their mean size), and a 3×3×3 mesh then moved 16 voids' barriers by a mean of 0.02 eV (1% of their mean size). VASP's r²SCAN, on the same structures, differed from 23 barriers by a mean of 0.005 eV (0.5% of their mean size). The test of a top's order left 13 voids' barriers unchanged, 12 of them in metallic glasses. Three more, in trial cells of nitrides, gave no comparison, as the repeat found a lower start. No larger cell was tried.", "the_host": {"cells": "3 periodic cells with no surface, chosen from four or five for a low energy and no strong Bragg peak, though so small a cell can be partly ordered or demixed. Learned potentials quenched them from the melt (NEP89, under 1 GPa, at about 800 K/ps; PET-MAD-S 1.6 at about 400 K/ps), with springs to keep hot anions from pairing. The learned PET-MAD-S 1.6 annealed each briefly and kept whichever of 370 or more local disturbances, swaps of unlike atoms among them, lowered it, and r²SCAN relaxed it to about zero stress. Such a glass can still settle further, and a deposited film can be more porous, less pure or crystalline.", "atoms_in_a_cell": {"C": 28, "N": 28, "Ta": 56}, "in_r²SCAN_without_spin": {"density_g_cm3": 13.26, "one_cell's_rough_bulk_modulus_GPa": 240, "states_at_the_Fermi_level_per_eV_and_atom": 0.29, "mean_Bader_charges_e": {"C": -1.75, "N": -1.7, "Ta": 1.73}}}, "over_the_hops": {"on_Ta_sites": {"substitution_energy_eV": {"count": 4, "mean": {"r²SCAN": 1.94, "PBEsol": 2.07, "RPBE": 1.83}, "r²SCAN's_range": [0.95, 2.56], "r²SCAN's_standard_error": 0.34, "methods'_agreement_beyond_0.05_eV": {"on_each_member's_sign": {"agree": 4, "disagree": 0}, "on_each_pair's_order": {"agree": 5, "disagree": 0, "too_close_to_tell": 1}}}, "binding_to_the_vacancy_eV": {"count": 2, "mean": {"r²SCAN": 0.06, "PBEsol": 0.0, "RPBE": 0.06}, "r²SCAN's_range": [0.04, 0.08], "r²SCAN's_standard_error": 0.02, "methods'_agreement_beyond_0.05_eV": {"on_each_member's_sign": {"agree": 0, "disagree": 1, "too_close_to_tell": 1}, "on_each_pair's_order": {"agree": 0, "disagree": 0, "too_close_to_tell": 1}}}, "barrier_eV": {"count": 2, "mean": {"r²SCAN": 0.35, "PBEsol": 0.4, "RPBE": 0.33}, "r²SCAN's_range": [0.19, 0.51], "r²SCAN's_standard_error": 0.16, "methods'_agreement_beyond_0.05_eV": {"on_each_member's_sign": {"agree": 2, "disagree": 0}, "on_each_pair's_order": {"agree": 1, "disagree": 0}}}, "activation_over_the_host's_own_atom_eV": {"count": 1, "mean": {"r²SCAN": -0.51, "PBEsol": -0.32, "RPBE": -0.5}, "methods'_agreement_beyond_0.05_eV": {"on_each_member's_sign": {"agree": 1, "disagree": 0}}}}}, "hops": [{"hop": 1, "cell": 1, "between_sites_of": "Ta", "no_barrier": "From both sites the guest relaxed to within 1 Å of one place, so it makes no hop between them.", "substitution_energy_eV": {"r²SCAN": 0.95, "PBEsol": 1.15, "RPBE": 0.97}, "binding_to_the_vacancy_eV": {"r²SCAN": 0.08, "PBEsol": -0.09, "RPBE": 0.05}, "barrier_of_the_host's_own_atom_eV": {"r²SCAN": 1.54, "PBEsol": 1.58, "RPBE": 1.54}, "vacancy's_formation_energy_with_no_guest_eV": {"r²SCAN": 2.7, "PBEsol": 3.16, "RPBE": 2.43}, "in_r²SCAN": {"with_no_vacancy": {"distance_from_the_site_Å": 0.4, "neighbours": {"C": {"count": 3, "shortest_Å": 2.06, "mean_Å": 2.23}, "Ta": {"count": 10, "shortest_Å": 2.61, "mean_Å": 3.08}}, "charge_e": -0.12, "volume_Å³": 13.7, "moment_μB": 0.0}, "at_the_start": {"neighbours": {"C": {"count": 2, "shortest_Å": 2.0, "mean_Å": 2.01}, "Ta": {"count": 6, "shortest_Å": 2.68, "mean_Å": 3.05}}, "charge_e": 0.08, "volume_Å³": 16.0, "moment_μB": 0.0}}}, {"hop": 2, "cell": 2, "between_sites_of": "Ta", "no_binding": "The guest's places with and without the vacancy are 1.3 Å apart, so the difference between two sites might count as binding.", "doubts": ["Some of these results are doubtful; see the notes after them."], "barrier_eV": {"r²SCAN": 0.19, "PBEsol": 0.19, "RPBE": 0.15}, "end_over_start_eV": {"r²SCAN": 0.02, "PBEsol": -0.03, "RPBE": -0.15}, "barrier_of_the_host's_own_atom_eV": {"r²SCAN": 1.11, "PBEsol": 1.12, "RPBE": 0.91}, "vacancy's_formation_energy_with_no_guest_eV": {"r²SCAN": 2.4, "PBEsol": 2.93, "RPBE": 2.15}, "log10_of_the_hop's_rate_per_s": {"100 °C": {"r²SCAN": 10.3, "PBEsol": 10.4, "RPBE": 10.8, "spread": 0.5}, "400 °C": {"r²SCAN": 11.7, "PBEsol": 11.8, "RPBE": 12.0, "spread": 0.3}}, "in_r²SCAN": {"with_no_vacancy": {"distance_from_the_site_Å": 0.8, "neighbours": {"C": {"count": 2, "shortest_Å": 2.15, "mean_Å": 2.16}, "N": {"count": 1, "shortest_Å": 2.06, "mean_Å": 2.06}, "Ta": {"count": 6, "shortest_Å": 2.64, "mean_Å": 2.8}}, "charge_e": 0.2, "volume_Å³": 11.7, "moment_μB": 0.0}, "at_the_start": {"neighbours": {"C": {"count": 3, "shortest_Å": 2.04, "mean_Å": 2.09}, "Ta": {"count": 5, "shortest_Å": 2.91, "mean_Å": 3.15}}, "charge_e": 0.61, "volume_Å³": 14.0, "moment_μB": 0.0, "atoms_near": "C -0.56 1.29 -1.47; C -0.30 1.21 1.67; C 0.28 -1.50 -1.52; Ta -0.82 2.78 0.26; C 0.34 2.41 -1.70; Ta -0.99 -0.43 -2.87; N -2.85 -0.90 -0.75; C -0.39 -2.95 0.90; Ta -1.49 -2.65 -0.89; Ta 0.70 0.15 3.13; C 2.61 -1.95 0.86; Ta 1.42 -3.02 -0.59; C 2.90 0.18 -1.78; N -2.73 -1.04 1.92; Ta -2.49 0.93 2.28"}, "at_the_top": {"neighbours": {"C": {"count": 2, "shortest_Å": 2.11, "mean_Å": 2.22}, "Ta": {"count": 5, "shortest_Å": 2.75, "mean_Å": 3.1}}, "charge_e": 0.5, "volume_Å³": 14.5, "moment_μB": 0.0}, "moving_most_across_the_top": "the guest", "at_the_end": {"neighbours": {"C": {"count": 1, "shortest_Å": 2.02, "mean_Å": 2.02}, "Ta": {"count": 7, "shortest_Å": 2.73, "mean_Å": 3.05}}, "charge_e": 0.1, "volume_Å³": 15.4, "moment_μB": 0.0}, "jump_Å": 2.48, "neighbours_left_behind": 7, "other_atoms_that_moved_over_1_Å": [], "band": [[0.0, 0.0], [0.8, 0.22], [1.3, 0.14], [1.7, 0.11], [2.1, -0.01], [2.4, -0.06], [2.5, -0.12]], "other_bands'_tops_eV": ["0.22"], "moved_with_spin": false, "rise_in_the_cell's_pressure_from_start_to_top_GPa": -0.22, "estimated_change_at_a_relaxed_volume_eV": {"barrier": 0.0}}, "notes_on_the_results": {"doubts": ["At the end, the guest lies over 1 Å from its place in the hop of the host's own atom."]}}, {"hop": 3, "cell": 2, "between_sites_of": "Ta", "doubts": ["Some of these results are doubtful; see the notes after them."], "barrier_eV": {"r²SCAN": 0.51, "PBEsol": 0.61, "RPBE": 0.5}, "end_over_start_eV": {"r²SCAN": 0.42, "PBEsol": 0.48, "RPBE": 0.31}, "substitution_energy_eV": {"r²SCAN": 2.1, "PBEsol": 2.15, "RPBE": 1.98}, "binding_to_the_vacancy_eV": {"r²SCAN": 0.04, "PBEsol": 0.1, "RPBE": 0.06}, "activation_over_the_host's_own_atom_eV": {"r²SCAN": -0.51, "PBEsol": -0.32, "RPBE": -0.5}, "barrier_of_the_host's_own_atom_eV": {"r²SCAN": 0.99, "PBEsol": 0.83, "RPBE": 0.94}, "vacancy's_formation_energy_with_no_guest_eV": {"r²SCAN": 2.45, "PBEsol": 3.0, "RPBE": 2.22}, "log10_of_the_hop's_rate_per_s": {"100 °C": {"r²SCAN": 5.9, "PBEsol": 4.7, "RPBE": 6.1, "spread": 1.4}, "400 °C": {"r²SCAN": 9.3, "PBEsol": 8.6, "RPBE": 9.4, "spread": 0.8}}, "in_r²SCAN": {"with_no_vacancy": {"distance_from_the_site_Å": 0.5, "neighbours": {"C": {"count": 1, "shortest_Å": 2.02, "mean_Å": 2.02}, "N": {"count": 1, "shortest_Å": 2.12, "mean_Å": 2.12}, "Ta": {"count": 9, "shortest_Å": 2.8, "mean_Å": 2.95}}, "charge_e": 0.16, "volume_Å³": 12.5, "moment_μB": 0.0}, "at_the_start": {"neighbours": {"C": {"count": 2, "shortest_Å": 1.96, "mean_Å": 2.06}, "N": {"count": 1, "shortest_Å": 2.02, "mean_Å": 2.02}, "Ta": {"count": 8, "shortest_Å": 2.8, "mean_Å": 3.11}}, "charge_e": 0.5, "volume_Å³": 13.2, "moment_μB": 0.0}, "at_the_top": {"neighbours": {"C": {"count": 1, "shortest_Å": 2.07, "mean_Å": 2.07}, "N": {"count": 1, "shortest_Å": 2.25, "mean_Å": 2.25}, "Ta": {"count": 6, "shortest_Å": 2.76, "mean_Å": 3.09}}, "charge_e": 0.4, "volume_Å³": 13.2, "moment_μB": 0.0}, "moving_most_across_the_top": "the guest", "at_the_end": {"neighbours": {"C": {"count": 2, "shortest_Å": 1.88, "mean_Å": 2.08}, "Ta": {"count": 6, "shortest_Å": 2.53, "mean_Å": 2.86}}, "charge_e": -0.09, "volume_Å³": 15.0, "moment_μB": 0.0}, "jump_Å": 2.52, "neighbours_left_behind": 8, "other_atoms_that_moved_over_1_Å": [], "band": [[0.0, 0.0], [0.4, 0.24], [1.0, 0.31], [1.5, 0.29], [1.5, 0.52], [2.4, 0.39], [2.5, 0.35]], "moved_with_spin": false, "rise_in_the_cell's_pressure_from_start_to_top_GPa": -0.08, "estimated_change_at_a_relaxed_volume_eV": {"barrier": -0.01}}, "notes_on_the_results": {"doubts": ["At the end, the guest lies over 1 Å from its place in the hop of the host's own atom."]}}, {"hop": 4, "cell": 3, "between_sites_of": "Ta", "no_barrier": "From both sites the guest relaxed to within 1 Å of one place, so it makes no hop between them.", "no_binding": "The guest's places with and without the vacancy are 2.1 Å apart, so the difference between two sites would count as binding.", "doubts": ["At the start, the guest lies over 1 Å from its place in the hop of the host's own atom."], "substitution_energy_eV": {"r²SCAN": 2.56, "PBEsol": 2.68, "RPBE": 2.4}, "barrier_of_the_host's_own_atom_eV": {"r²SCAN": 1.76, "PBEsol": 1.78, "RPBE": 1.61}, "vacancy's_formation_energy_with_no_guest_eV": {"PBEsol": 3.62, "RPBE": 2.88}, "in_r²SCAN": {"with_no_vacancy": {"distance_from_the_site_Å": 0.5, "neighbours": {"N": {"count": 4, "shortest_Å": 1.95, "mean_Å": 2.11}, "Ta": {"count": 6, "shortest_Å": 2.72, "mean_Å": 2.88}}, "charge_e": 0.52, "volume_Å³": 11.4, "moment_μB": 0.0}, "at_the_start": {"neighbours": {"C": {"count": 1, "shortest_Å": 1.87, "mean_Å": 1.87}, "N": {"count": 2, "shortest_Å": 1.88, "mean_Å": 1.96}, "Ta": {"count": 6, "shortest_Å": 2.78, "mean_Å": 3.15}}, "charge_e": 0.65, "volume_Å³": 12.5, "moment_μB": 0.0, "atoms_near": "C -1.50 1.11 0.12; N 1.79 -0.48 -0.31; N -0.88 -1.64 -0.86; Ta -0.40 2.53 -1.08; C 1.54 -1.16 2.26; Ta 1.84 -2.38 0.49; Ta 2.85 0.28 1.26; Ta -2.77 -1.05 -1.25; N -1.65 -1.90 2.06; Ta -1.36 2.35 1.90; N -0.27 1.61 -2.90; Ta -1.19 -3.14 0.42"}}}], "run_times": ["r²SCAN relaxations and elastic bands in our DFT code, for a hop into a vacancy, 8 runs (111 atoms): 20 to 109 s each on one H200.", "searches for lower electronic states, and single points in r²SCAN, PBEsol and RPBE, in our DFT code, 14 runs (111 to 112 atoms): 37 to 120 s each on one H200.", "a search for paths on the learned potential PET-MAD-S 1.6, 4 runs (111 atoms): 372 to 485 s each on 4 vCPUs (AMD EPYC).", "r²SCAN relaxations in our DFT code, of a guest on the host's site, 4 runs (112 atoms): 184 to 241 s each on 8 vCPUs (AMD EPYC).", "r²SCAN relaxation of an element's crystal in our DFT code, 2 runs (1 atoms): 9 to 11 s each on 8 vCPUs (AMD EPYC).", "PBEsol relaxation of an element's crystal in our DFT code, 2 runs (1 atoms): 7 to 8 s each on 8 vCPUs (AMD EPYC).", "RPBE relaxation of an element's crystal in our DFT code, 2 runs (1 atoms): 8 to 9 s each on 8 vCPUs (AMD EPYC).", "searches for lower electronic states, and single points in r²SCAN, PBEsol and RPBE, in our DFT code (112 atoms): 44 s on one H100."]}